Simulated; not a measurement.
{"formula": "MgZnAl2", "space_group": "I-4m2", "property": "optical response and colour of a metal", "method": {"name": "r²SCAN", "program": "dft", "known_error": "In our tests on 21 metals, its reflectance near 633 nm missed the measured one by 4 percentage points in the median, but by 19 to 28 in copper, TiN and AuAl₂, and in an earlier test by 38 in VN."}, "notes": ["The spectrum is that of independent particles, without local fields or spin–orbit coupling. The free electrons' damping isn't calculated, but taken as 0.1 eV. The transitions between bands are smeared by 0.1 eV, and their lifetimes, which would smooth peaks and dips, are left out.", "A reflectance is a flat surface's at normal incidence, and the colour is that of its mirror reflection in daylight. They and ε are means over polarisations. The film is free-standing and has that mean ε, and the sunlight is AM1.5G. The sphere is far smaller than the wavelength, and a value for a range is a mean over photon energy. The dip is the lowest clear local minimum from 390 to 750 nm, and its place is only rough.", "The lowest plasmon is taken as the first energy at which ε₁ rises through zero with an ε₂ under 2, or under 5 if that zero is sharp. The strongest peak of energy loss can lie far higher. Over 8 eV ε₁ often grazes zero, so the plasmon can be many eV wide, and another zero could have counted. Its energy hasn't been tested against measurement."], "structure": {"cell": {"a": 4.097, "c": 8.063}, "sites": [["Mg", "2a", 0, 0, 0], ["Zn", "2c", 0, 0.5, 0.25], ["Al", "2b", 0, 0, 0.5], ["Al", "2d", 0, 0.5, 0.75]], "relaxed_in": "r²SCAN", "starting_structure": "a calculated one from the Alexandria database"}, "values": {"unscreened_plasma_energy_of_free_electrons_eV": 9.68, "least_unscreened_plasma_energy_over_polarisations_eV": 9.63, "polarisation_of_plasmon_and_onset": "none, as they are those of the mean ε", "lowest_plasmon_eV": 13.92, "interband_onset_eV": null, "reflectance_percent": {"450 nm": 86, "550 nm": 86, "633 nm": 83, "650 nm": 82}, "permittivity_at_633_nm": {"ε1": -41, "ε2": 37}, "dip_in_reflectance": {"wavelength_nm": 740, "reflectance_percent": 78}, "interband_ε2": {"0.5 eV": 95, "0.75 eV": 64, "1 eV": 55, "1.25 eV": 40, "1.5 eV": 34, "2 eV": 33, "3 eV": 8.4, "5 eV": 1.4}, "plasmonic_quality_−ε1/ε2_at_633_nm": 1.1, "colour_CIELAB": {"L*": 94, "a*": -1, "b*": 0, "C*": 1}, "sunlight_absorbed_by_an_opaque_piece_percent": 15, "daylight_through_a_10_nm_film_percent": 9, "width_of_hyperbolic_range_eV": 0.0, "absorption_of_a_small_sphere_in_water_um2_per_um3": {"400 to 700 nm": 4.3, "700 to 1350 nm": 1.7}, "mean_interband_ε2_from_800_to_2500_nm": 54}, "ground_state": {"method": "r²SCAN", "program": "dft", "energy_above_hull_meV_per_atom": 90, "magnetic_order": "none"}, "notes_on_the_results": {"notes": ["The free electrons' plasma energy is 9.68 eV (9.6 across c and 9.8 along c). With the transitions between bands, the lowest plasmon lies at 13.92 eV, where the mean ε₁ rises through zero and ε₂, with the free electrons' part, is 0.22.", "Up to 8 eV, the mean ε₂ of the transitions between bands has a local peak of 94 at 0.5 eV. It is already over 1 at 0.3 eV, the lowest energy that is looked at, so no onset is given. A clear window, in which it stays under 1 just above the plasmon, is looked for only where the plasmon lies under 5 eV.", "The absorption of a small sphere of it in water has no strong, clear peak between 0.5 and 5 eV, but rises to 46 μm² per μm³ by 5 eV. The sphere's plasmon needs ε₁ near −3.5 and a small ε₂."]}, "run_times": {"this_property": ["r²SCAN single point with independent-particle optics (4 atoms, 864 k-points, 37 bands, k·p interpolation between the k-points): 73 s on 4 vCPUs (Intel Xeon)."]}}